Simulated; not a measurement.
{"title": "SnCl₂ leaving (*Si)₂(*SiCl)SnCl, with its neighbour's Cl, on Si(100)-(2×1), with one Cl on each dimer atom", "sort": "elimination of a divalent product", "process": "chemical etching, by neutral molecules or atoms in a vacuum, with no ions, light or solvent", "equation": "(*Si)₂(*SiCl)SnCl → the surface without it + SnCl₂(g)", "notation": "A star marks an atom that is bound to the rest of the solid, a dot a dangling bond, and (g) one molecule or atom in the gas.", "surface": "Si(100)-(2×1), with one Cl on each dimer atom. Sn took the place of the reacting Si atom.", "series": [{"series": "A surface atom takes its neighbour's end group and leaves with two (the surface: Si(100)-(2×1), with one Cl on each dimer atom; the site: 1; the atom's end groups: Cl; the atom's bonds to the solid: 3; the group that moves: Cl)", "what_changes": "the reacting element", "here": "Sn"}, {"series": "A surface atom takes its neighbour's end group and leaves with two (the surface: Si(100)-(2×1), with one X on each dimer atom; the site: 1; the atom's end groups: X; the atom's bonds to the solid: 3; the reacting element: Sn; the group that moves: X)", "what_changes": "the halogen X", "here": "Cl"}], "method": {"slab": "The slab was cut from the bulk crystal, with 7 atomic layers and an H-capped back. The lowest 2 layers and their H are held. For this record DFT relaxed all but the 32 held atoms of the slab's 80 (SnSi₅₅H₁₆Cl₈), in a periodic cell of 10.87 by 10.87 Å at 90° (1.18 nm²) that is 27.5 Å high. The cell's sides and the held atoms' places were set beforehand, with our DFT code, another plane-wave PAW code.", "dft": "Plane-wave PAW DFT in VASP 6.6.1, with a cutoff of 500 eV, a 2×2 mesh of k-points shifted from Γ by 0.5 and 0.5 of a step, Gaussian smearing of 0.01 eV and a dipole correction. Each gas is one molecule in a box, at the same cutoff. The PAW datasets are VASP's Cl_h, H_GW, Si and Sn_d, whose projectors are applied in real space on slabs. Structures were converged on r²SCAN+rVV10's own forces, to 0.03 eV/Å unless a doubt says otherwise, by our optimiser, in which a learned potential only chooses the next point. Each energy is then a single point from a fresh start, with its total moment held at a whole number. Where a closed shell on a slab had orbitals that polarise easily, or a narrow gap, a start with opposed moments was tried too, and a triplet if that won, if the gap was narrow or, in r²SCAN+rVV10, if one atom had filled and empty levels close together. A molecule with a small gap was tried at other total moments. Other methods began from r²SCAN+rVV10's moments, and on a slab kept an open shell's total. The lowest state is given, and that search can miss a lower one. The values in HSE06-D3(BJ), rev-vdW-DF2 and RPBE are such single points on r²SCAN+rVV10's structures, and not those methods' own minima or saddles. RPBE has no dispersion term, so can put a state that dispersion binds, as it does a large adsorbed molecule, far too high. Short launches in RPBE start each run, seed its spins, and print the charges of r²SCAN+rVV10's orbitals, which they then hold still. Their energies and forces, of which VASP can warn, aren't used. HSE06's exact exchange is on VASP's coarser grid (PRECFOCK = Fast), which by an estimate puts about 1% of such cases off by 0.02 to 0.05 eV, or over 10% of a small value.", "search": "Paths were searched with the potential PET-MAD (PET-MAD-S 1.6, learned from r²SCAN without spin), with D3(BJ) added. From 3 choices of reacting atoms it relaxed 97 poses with the bonds half made, tried to climb from 10 of them to saddles, and drove the bonds from 10 other starts, and found 13 paths, repeats included. The choices were of these sorts: directly; with the two other neighbours drawn together; with the giver drawn towards the vacancy. 2 of the lowest paths were then tried in DFT. The record gives the lowest, preferring those without side reactions. Each saddle has a negative curvature in DFT, and was followed down on both sides. A lower path, or another reaction altogether, may exist. Beside those counts, a second search from 28 new starts, with another learned potential, offered DFT no further path. The lowest product was also sought by a second search, from new starts.", "zero_point_terms": "They are harmonic, from the vibrations of 14 atoms at and around the reacting bonds, with all the others held. DFT's are from central differences of 0.03 Å, which soften the turning of an X–H, so that a free H₂'s or HF's reads up to about 200i cm⁻¹. "}, "known_errors": ["Against seven measured activation energies of eliminations from silanes, halodisilanes and germanes in the gas, r²SCAN+rVV10 with zero-point terms was off by 0.18 eV on average (8%), and missed our mark on the changes between like reactions (0.28 eV off, or about 100% of their mean size). On those molecules ωB97M-V (7%) and CCSD(T) (5%) met our marks. Taking SiF₂, SiCl₂, GeCl₂ or GeBr₂ out of a whole dimer on a perfect (100) terrace needed about twice the energy that their measured desorption temperatures imply (2.1 eV or 93% more, for an assumed prefactor of 10¹⁴ per second), which missed our mark, so a real face probably loses them by another route. These checks, and any counts of repeated searches, are from calculations in our DFT code, another code. The quickest 26 of 28 steps that were searched afresh in both codes had the same sort of outcome, though in one a search found only a part of the path. Their r²SCAN+rVV10 barriers and other energies differed by a mean 0.018 eV (under 2%), and by at most 0.05 eV but for two reaction energies (0.13 and 0.28 eV), whose searches probably found different products. The other 2 weren't compared.", "In a random 44 steps with a whole barrier, a harder search from another seed moved that by a mean 0.04 eV (3%), and lowered no highest saddle by over 0.05 eV, but in two it found only a barrier 0.3 or 0.5 eV (5 or 48%) higher. Of eight with a partial or stray path, it lowered one by 1.05 eV (75% of those barriers' mean). Of 11 with no barrier, it gave a saddle in one. ", "Energies are electronic ones, extrapolated to no smearing, with no zero-point, thermal or entropy terms and no spin–orbit coupling. They hold for this slab and coverage, and the slab's size wasn't varied for this case."], "doubts": ["This takes an atom from a perfect terrace, and leaves its neighbour stranded beside the vacancy. On a real face that neighbour can move away, and atoms at steps and defects can leave first, which weren't calculated.", "Some of these results are doubtful; see the notes after them."], "reacting_bonds": {"mechanism_searched": "The reacting Sn atom takes Cl from a neighbour to which it's bonded, and parts from all three of its neighbours.", "site_and_mechanism": "directly", "bonds_to_form": ["Sn49–Cl76"], "bonds_to_break": ["Si52–Cl76", "Sn49–Si41", "Sn49–Si48", "Sn49–Si52"]}, "outcome": "Three saddles were found on the path. The step's largest rise is from the surface before the step to the products apart.", "values": [{"quantity": "barrier", "definition": "The energy of saddle 3 less that of the surface before the step. It's the path's largest rise from a minimum to a later saddle.", "eV": {"r²SCAN+rVV10": 3.99, "HSE06-D3(BJ)": 4.11, "rev-vdW-DF2": 3.29, "RPBE": 3.34}, "agreement": "The slab's 3 methods with dispersion span 0.82 eV, or 21% of r²SCAN+rVV10's value.", "zero_point_term_to_add_eV": {"r²SCAN+rVV10": -0.11}}, {"quantity": "reverse barrier", "definition": "The energy of saddle 1 less that of intermediate 1. It's the largest such rise on the way back from the path's end.", "eV": {"r²SCAN+rVV10": 0.37, "HSE06-D3(BJ)": 0.42, "rev-vdW-DF2": 0.33, "RPBE": 0.25}, "agreement": "The slab's 3 methods with dispersion span 0.09 eV, or 24% of r²SCAN+rVV10's value.", "zero_point_term_to_add_eV": {"r²SCAN+rVV10": -0.01}}, {"quantity": "largest rise", "definition": "Each method's own largest rise from one state to a later one, between the reactants and the products, among the states that it calculated. In r²SCAN+rVV10 it's from the surface before the step to the products apart.", "eV": {"r²SCAN+rVV10": 4.59, "HSE06-D3(BJ)": 4.87, "rev-vdW-DF2": 3.85, "RPBE": 3.34}, "agreement": "The slab's 3 methods with dispersion span 1.02 eV, or 22% of r²SCAN+rVV10's value.", "zero_point_term_to_add_eV": {"r²SCAN+rVV10": -0.11}}, {"quantity": "reaction energy", "definition": "The energy of the products apart less that of the surface before the step. It's negative where the step releases energy. The surface after is the lowest of 3 relaxed forms.", "eV": {"r²SCAN+rVV10": 4.59, "HSE06-D3(BJ)": 4.87, "rev-vdW-DF2": 3.85, "RPBE": 2.81}, "agreement": "The slab's 3 methods with dispersion agree on the sign, and span 1.02 eV, or 22% of r²SCAN+rVV10's value. RPBE, without dispersion, has the same sign as r²SCAN+rVV10.", "zero_point_term_to_add_eV": {"r²SCAN+rVV10": -0.11}}, {"quantity": "reaction energy before anything leaves", "definition": "The energy of the path's end less that of the surface before the step.", "eV": {"r²SCAN+rVV10": 3.9, "HSE06-D3(BJ)": 4.02, "rev-vdW-DF2": 3.21, "RPBE": 3.31}, "agreement": "The slab's 3 methods with dispersion agree on the sign, and span 0.81 eV, or 21% of r²SCAN+rVV10's value. RPBE, without dispersion, has the same sign as r²SCAN+rVV10.", "zero_point_term_to_add_eV": {"r²SCAN+rVV10": -0.1}}, {"quantity": "desorption energy of what leaves", "definition": "The energy of the products apart less that of the path's end. It includes the surface's relaxation afterwards, and no barrier to it was searched for.", "eV": {"r²SCAN+rVV10": 0.68, "HSE06-D3(BJ)": 0.85, "rev-vdW-DF2": 0.64, "RPBE": -0.51}, "agreement": "The slab's 3 methods with dispersion agree on the sign, and span 0.21 eV, or 31% of r²SCAN+rVV10's value. RPBE, without dispersion, has the opposite sign to r²SCAN+rVV10.", "zero_point_term_to_add_eV": {"r²SCAN+rVV10": 0.0}}], "rate_constants": {"about": "log₁₀ of rates in s⁻¹ over one saddle at one site, by harmonic transition-state theory. Each takes its method's energies, and r²SCAN+rVV10's quantum vibrations of the atoms that the zero-point terms cover, with those under 50 cm⁻¹ raised to that. The spread is that of the methods with dispersion. It isn't the whole error, since tunnelling, other paths, anharmonic motion and the other atoms' entropy are left out. None is given where a barrier is too low for the theory, or from a molecule that the method binds by under 3kT. They haven't been checked against measurements, and aren't rates of growth or etching.", "tables": [{"of": "From the surface before the step over saddle 3. The products lie above this saddle, so the whole step can be far slower.", "rates": [{"celsius": 25, "log10_per_second": {"r²SCAN+rVV10": -51.7, "HSE06-D3(BJ)": -53.7, "rev-vdW-DF2": -39.9, "RPBE": -40.8}, "spread_in_decades": 13.8}, {"celsius": 250, "log10_per_second": {"r²SCAN+rVV10": -23.0, "HSE06-D3(BJ)": -24.2, "rev-vdW-DF2": -16.3, "RPBE": -16.8}, "spread_in_decades": 7.9}, {"celsius": 600, "log10_per_second": {"r²SCAN+rVV10": -7.7, "HSE06-D3(BJ)": -8.4, "rev-vdW-DF2": -3.7, "RPBE": -4.0}, "spread_in_decades": 4.7}]}, {"of": "Backwards from intermediate 1 over saddle 1.", "rates": [{"celsius": 25, "log10_per_second": {"r²SCAN+rVV10": 6.8, "HSE06-D3(BJ)": 5.9, "rev-vdW-DF2": 7.4, "RPBE": 8.7}, "spread_in_decades": 1.5}, {"celsius": 250, "log10_per_second": {"r²SCAN+rVV10": 9.5, "HSE06-D3(BJ)": 8.9, "rev-vdW-DF2": 9.8, "RPBE": 10.6}, "spread_in_decades": 0.9}, {"celsius": 600, "log10_per_second": {"r²SCAN+rVV10": 10.9, "HSE06-D3(BJ)": 10.6, "rev-vdW-DF2": 11.1, "RPBE": 11.5}, "spread_in_decades": 0.5}]}]}, "notes": ["A product with just the named bonds changed has the same energy within 1 meV, so the surface after the step is taken as its mirror image, with no more broken bonds than that.", "Where two minima follow each other on the path, the saddle between them wasn't located. They can differ in conformation or in bonding."], "states": {"about": "All of these are r²SCAN+rVV10's, unless a key names another method. An atom's number is its place in the cell, and a bonded neighbour is any atom within about 1.3 times the sum of the covalent radii, which at a saddle can be a mere contact. Energies count from the surface before the step, with any arriving gas far away. An imaginary wavenumber is from DFT's curvature along a direction that the optimiser's model gave, so its size is roughly a lower limit. An atom's moment is that within its Voronoi cell. A slab's gap and edges are those of the whole thin slab at its k-points, surface states and underside included, so they aren't the material's own. Those points omit Γ, so they can overstate even the slab's gap, and serve only to compare states. Where a molecule has no bound empty level, its LUMO is a state of its box. The dipole is the whole cell's, and is positive where its positive end is on top. Bader's charges are left out where their basins were doubtful, and on a slab with covalent bonds between like atoms, where their signs can mislead. Hirshfeld's are on another scale, and are usually several times smaller. ", "in_order": [{"state": "the surface before the step", "is": "a minimum", "energy_eV": 0.0, "lengths_Å": {"Sn49–Cl76": 3.92, "Si52–Cl76": 2.05, "Sn49–Si41": 2.57, "Sn49–Si48": 2.57, "Sn49–Si52": 2.63}, "bonded_neighbours_Å": {"Si41": "Si50 2.33, Si37 2.36, Si34 2.36, Sn49 2.57", "Si48": "Si56 2.33, Si36 2.36, Si33 2.36, Sn49 2.57", "Sn49": "Cl73 2.34, Si41 2.57, Si48 2.57, Si52 2.63", "Si52": "Cl76 2.05, Si44 2.35, Si43 2.35, Sn49 2.63", "Cl76": "Si52 2.05"}, "hirshfeld_charges_e": {"Si41": -0.03, "Si48": -0.03, "Sn49": 0.21, "Si52": 0.09, "Cl76": -0.08}, "gap_eV": {"r²SCAN+rVV10": 1.48, "HSE06-D3(BJ)": 1.92}, "band_edges_from_the_vacuum_eV": {"r²SCAN+rVV10": {"highest_filled": -6.24, "lowest_empty": -4.77}, "HSE06-D3(BJ)": {"highest_filled": -6.58, "lowest_empty": -4.66}}, "dipole_e_Å": -0.73}, {"state": "the path's start", "is": "a minimum", "energy_eV": 0.0, "lengths_Å": {"Sn49–Cl76": 3.92, "Si52–Cl76": 2.05, "Sn49–Si41": 2.57, "Sn49–Si48": 2.57, "Sn49–Si52": 2.63}}, {"state": "saddle 1", "is": "a saddle", "energy_eV": 1.92, "lengths_Å": {"Sn49–Cl76": 2.74, "Si52–Cl76": 2.22, "Sn49–Si41": 2.58, "Sn49–Si48": 2.58, "Sn49–Si52": 3.38}, "angles_deg": {"Si52–Cl76–Sn49": 85, "Si41–Sn49–Cl76": 122, "Si48–Sn49–Cl76": 121, "Si52–Sn49–Cl76": 41}, "bonded_neighbours_Å": {"Si41": "Si50 2.33, Si37 2.33, Si34 2.38, Sn49 2.58", "Si48": "Si56 2.33, Si36 2.33, Si33 2.38, Sn49 2.58", "Sn49": "Cl73 2.35, Cl76 2.74, Si41 2.58, Si48 2.58", "Si52": "Cl76 2.22, Si44 2.35, Si43 2.35", "Cl76": "Si52 2.22, Sn49 2.74"}, "hirshfeld_charges_e": {"Si41": -0.03, "Si48": -0.03, "Sn49": 0.3, "Si52": 0.04, "Cl76": -0.05}, "gap_eV": {"r²SCAN+rVV10": 0.9, "HSE06-D3(BJ)": 1.24}, "dipole_e_Å": -0.65}, {"state": "intermediate 1", "is": "a minimum", "energy_eV": 1.56, "lengths_Å": {"Sn49–Cl76": 2.51, "Si52–Cl76": 2.3, "Sn49–Si41": 2.56, "Sn49–Si48": 2.56, "Sn49–Si52": 4.09}, "bonded_neighbours_Å": {"Si41": "Si50 2.33, Si37 2.35, Si34 2.37, Sn49 2.56", "Si48": "Si56 2.33, Si36 2.35, Si33 2.37, Sn49 2.56", "Sn49": "Cl73 2.32, Cl76 2.51, Si48 2.56, Si41 2.56", "Si52": "Cl76 2.30, Si43 2.38, Si44 2.38", "Cl76": "Si52 2.30, Sn49 2.51"}, "hirshfeld_charges_e": {"Si41": -0.02, "Si48": -0.02, "Sn49": 0.33, "Si52": 0.01, "Cl76": -0.02}, "gap_eV": {"r²SCAN+rVV10": 1.29, "HSE06-D3(BJ)": 1.71}, "dipole_e_Å": -0.63}, {"state": "saddle 2", "is": "a saddle", "energy_eV": 3.33, "lengths_Å": {"Sn49–Cl76": 2.71, "Si52–Cl76": 2.27, "Sn49–Si41": 3.77, "Sn49–Si48": 3.17, "Sn49–Si52": 4.75}, "angles_deg": {"Si52–Cl76–Sn49": 145, "Si41–Sn49–Cl76": 74, "Si48–Sn49–Cl76": 87, "Si52–Sn49–Cl76": 16}, "bonded_neighbours_Å": {"Si41": "Si37 2.33, Si34 2.35, Si50 2.36", "Si48": "Si36 2.32, Si33 2.35, Si56 2.35, Sn49 3.17", "Sn49": "Cl73 2.37, Cl76 2.71, Cl80 2.98, Si48 3.17", "Si52": "Cl76 2.27, Si43 2.38, Si44 2.39", "Cl76": "Si52 2.27, Sn49 2.71"}, "hirshfeld_charges_e": {"Si41": 0.0, "Si48": -0.01, "Sn49": 0.39, "Si52": 0.01, "Cl76": -0.09}, "moments_muB": {"cell": 0.0, "Si41": 0.49, "Si48": -0.44}, "gap_eV": {"r²SCAN+rVV10": 0.43, "HSE06-D3(BJ)": 0.77}, "dipole_e_Å": -0.69, "other_bonds_since_the_reactants": "Sn49–Cl80 formed"}, {"state": "intermediate 2", "is": "a minimum", "energy_eV": 3.24, "lengths_Å": {"Sn49–Cl76": 2.72, "Si52–Cl76": 2.29, "Sn49–Si41": 4.01, "Sn49–Si48": 3.4, "Sn49–Si52": 4.84}, "other_bonds_since_the_reactants": "Sn49–Cl80 formed"}, {"state": "intermediate 3", "is": "a minimum", "energy_eV": 3.23, "lengths_Å": {"Sn49–Cl76": 2.73, "Si52–Cl76": 2.29, "Sn49–Si41": 3.37, "Sn49–Si48": 3.98, "Sn49–Si52": 4.85}, "other_bonds_since_the_reactants": "Sn49–Cl74 formed"}, {"state": "saddle 3", "is": "a saddle", "energy_eV": 3.99, "lengths_Å": {"Sn49–Cl76": 2.43, "Si52–Cl76": 3.57, "Sn49–Si41": 3.42, "Sn49–Si48": 4.47, "Sn49–Si52": 5.27}, "angles_deg": {"Si52–Cl76–Sn49": 122, "Si41–Sn49–Cl76": 81, "Si48–Sn49–Cl76": 56, "Si52–Sn49–Cl76": 35}, "bonded_neighbours_Å": {"Si41": "Si37 2.36, Si34 2.38, Si50 2.47", "Si48": "Si36 2.35, Si33 2.38, Si56 2.46", "Sn49": "Cl73 2.37, Cl76 2.43, Cl74 2.92", "Si52": "Si43 2.38, Si44 2.38", "Cl76": "Sn49 2.43"}, "hirshfeld_charges_e": {"Si41": 0.0, "Si48": 0.03, "Sn49": 0.31, "Si52": 0.12, "Cl76": -0.23}, "gap_eV": {"r²SCAN+rVV10": 0.72, "HSE06-D3(BJ)": 1.11}, "dipole_e_Å": -0.95, "other_bonds_since_the_reactants": "Sn49–Cl74 formed"}, {"state": "the path's end", "is": "a minimum", "energy_eV": 3.9, "lengths_Å": {"Sn49–Cl76": 2.42, "Si52–Cl76": 3.9, "Sn49–Si41": 3.51, "Sn49–Si48": 4.56, "Sn49–Si52": 5.14}, "bonded_neighbours_Å": {"Si41": "Si37 2.37, Si34 2.39, Si50 2.47", "Si48": "Si36 2.37, Si33 2.39, Si56 2.47", "Sn49": "Cl73 2.37, Cl76 2.42, Cl78 2.93, Cl74 3.01", "Si52": "Si44 2.36, Si43 2.37", "Cl76": "Sn49 2.42"}, "hirshfeld_charges_e": {"Si41": 0.0, "Si48": 0.03, "Sn49": 0.3, "Si52": 0.1, "Cl76": -0.23}, "gap_eV": {"r²SCAN+rVV10": 0.72, "HSE06-D3(BJ)": 1.07}, "dipole_e_Å": -0.95, "other_bonds_since_the_reactants": "Sn49–Cl74 and Sn49–Cl78 formed"}, {"state": "the surface after the step", "is": "a minimum", "bonded_neighbours_Å": {"Si41": "Si50 2.36, Si52 2.36, Si34 2.36, Si37 2.38", "Si48": "Si56 2.36, Si52 2.36, Si33 2.36, Si36 2.39", "Si52": "Si48 2.36, Si41 2.36"}, "hirshfeld_charges_e": {"Si41": -0.03, "Si48": -0.03, "Si52": 0.08}, "gap_eV": {"r²SCAN+rVV10": 0.76, "HSE06-D3(BJ)": 1.13}, "band_edges_from_the_vacuum_eV": {"r²SCAN+rVV10": {"highest_filled": -6.04, "lowest_empty": -5.28}, "HSE06-D3(BJ)": {"highest_filled": -6.32, "lowest_empty": -5.19}}, "dipole_e_Å": -0.6, "other_bonds_since_the_reactants": "Si41–Si52 and Si48–Si52 formed, and Si43–Si52 and Si44–Si52 parted"}, {"state": "the leaving gas", "is": "a molecule of SnCl₂", "lengths_Å": {"Sn49–Cl76": 2.37}, "bonded_neighbours_Å": {"Sn49": "Cl76 2.37, Cl73 2.37", "Cl76": "Sn49 2.37"}, "hirshfeld_charges_e": {"Sn49": 0.47, "Cl76": -0.24}, "homo_lumo_gap_eV": {"r²SCAN+rVV10": 3.51, "HSE06-D3(BJ)": 4.14}}]}, "structures": {"about": "Positions in Å of the reacting groups and the atoms that hold them, with the vacuum along +z. The minima and saddles are r²SCAN+rVV10's. The slab is periodic in its plane, so two bonded atoms may be printed a cell apart.", "the path's start": "Si33 -0.02 5.43 12.45; Si34 2.72 8.17 12.45; Si36 2.72 2.73 12.27; Si37 5.43 5.44 12.27; Si41 4.19 6.83 13.71; Si43 4.02 1.41 13.73; Si44 6.74 4.13 13.73; Si48 1.32 3.96 13.71; Sn49 3.22 4.94 15.15; Si50 5.98 7.69 14.93; Si52 5.08 3.08 15.00; Si56 0.46 2.17 14.93; Cl73 2.66 5.47 17.36; Cl74 5.45 8.17 16.86; Cl76 5.72 2.44 16.84; Cl78 0.03 8.11 16.83; Cl80 -0.01 2.70 16.86", "saddle 1": "Si33 -0.01 5.44 12.47; Si34 2.71 8.17 12.47; Si36 2.72 2.69 12.23; Si37 5.46 5.43 12.23; Si41 4.27 6.83 13.66; Si43 4.01 1.45 13.74; Si44 6.70 4.14 13.74; Si48 1.32 3.88 13.67; Sn49 3.20 4.95 15.06; Si50 6.01 7.69 14.95; Si52 5.59 2.56 15.08; Si56 0.46 2.14 14.95; Cl73 2.27 5.89 17.00; Cl74 5.44 8.13 16.87; Cl76 4.66 3.49 16.87; Cl78 -0.15 8.30 16.93; Cl80 0.02 2.71 16.87", "saddle 2": "Si33 -0.02 5.45 12.43; Si34 2.71 8.17 12.44; Si36 2.80 2.72 12.25; Si37 5.41 5.38 12.29; Si41 4.11 6.73 13.66; Si43 4.11 1.48 13.76; Si44 6.66 4.05 13.77; Si48 1.43 4.03 13.60; Sn49 1.98 5.32 16.44; Si50 5.90 7.59 14.94; Si52 5.63 2.51 15.28; Si56 0.58 2.23 14.85; Cl73 2.21 5.46 18.79; Cl74 5.37 8.05 16.88; Cl76 4.28 3.89 16.47; Cl78 0.08 8.09 16.83; Cl80 0.27 2.91 16.84", "saddle 3": "Si33 0.03 5.47 12.47; Si34 2.68 8.14 12.48; Si36 2.77 2.79 12.27; Si37 5.36 5.38 12.27; Si41 3.85 6.48 13.72; Si43 4.10 1.47 13.72; Si44 6.68 4.03 13.71; Si48 1.69 4.29 13.72; Sn49 2.66 7.39 16.79; Si50 5.82 7.48 14.83; Si52 5.14 3.02 15.20; Si56 0.65 2.40 14.91; Cl73 2.65 7.99 19.08; Cl74 5.51 8.02 16.85; Cl76 2.90 5.00 17.16; Cl78 -0.31 8.22 16.94; Cl80 0.04 2.75 16.84", "the path's end": "Si33 0.04 5.48 12.48; Si34 2.68 8.14 12.48; Si36 2.76 2.80 12.28; Si37 5.36 5.39 12.27; Si41 3.84 6.47 13.73; Si43 4.12 1.48 13.72; Si44 6.69 4.02 13.70; Si48 1.69 4.31 13.75; Sn49 2.53 7.63 16.76; Si50 5.80 7.47 14.85; Si52 4.79 3.39 14.95; Si56 0.64 2.41 14.91; Cl73 2.66 8.21 19.06; Cl74 5.51 7.99 16.86; Cl76 2.15 5.27 17.11; Cl78 -0.33 8.27 16.95; Cl80 -0.02 2.66 16.84"}, "notes_on_the_results": {"doubts": ["By the surface after the step, Si43–Si52 and Si44–Si52 parted too. The equation doesn't show that, and the energies include it.", "At saddle 3 none of the step's own bonds is clearly forming or breaking: each is either well beyond a bond's length or little changed by the unstable mode, in which Si52 moves most. So it's either a very loose saddle or that of another motion on the way, such as a group's turning. Values that rest on it are this path's, and a better path may lie lower.", "The single point of saddle 3 has a force of 0.20 eV/Å, where the run that made its structure had 0.02."]}, "run_times": ["r²SCAN+rVV10 relaxation in VASP, with the learned potential PET-MAD choosing the steps (80 atoms): 645 s on 16 vCPUs (AMD EPYC).", "r²SCAN+rVV10 single point in VASP, after a rough start in RPBE, 16 runs (77 to 80 atoms): 339 to 3,266 s each on 32 vCPUs (AMD EPYC, Intel Xeon).", "search for the step's paths with the learned potential PET-MAD and D3(BJ) (80 atoms): 1,552 s on 16 vCPUs (AMD EPYC).", "starts for a second search with the learned potential PET-MAD and D3(BJ) (80 atoms): 263 s on 8 vCPUs (AMD EPYC).", "searches for saddles and their ends with a learned potential, and not DFT (80 atoms): 163 s on one shared H100.", "r²SCAN+rVV10 relaxation in VASP, with the learned potential PET-MAD choosing the steps, 6 runs (77 to 80 atoms): 355 to 1,199 s each on 32 vCPUs (AMD EPYC, Intel Xeon).", "r²SCAN+rVV10 search for saddles and their ends in VASP, with the learned potential PET-MAD choosing the steps (80 atoms): 32,750 s on 32 vCPUs (AMD EPYC).", "search for the lowest product with the learned potential PET-MAD and D3(BJ) (80 atoms): 194 s on 16 vCPUs (AMD EPYC).", "first guesses at the step's saddles with the learned potential PET-MAD and D3(BJ) (80 atoms): 270 s on 16 vCPUs (AMD EPYC).", "relaxations with a learned potential, and not DFT (77 atoms): 6 s on one shared H100.", "checks of the proposed structures with the learned potential PET-MAD and D3(BJ) (80 atoms): 20 s on 8 vCPUs (Intel Xeon).", "r²SCAN+rVV10 relaxation of a molecule in VASP, with the learned potential PET-MAD choosing the steps (3 atoms): 76 s on 8 vCPUs (AMD EPYC).", "r²SCAN+rVV10 single point of a molecule in VASP, after a rough start in RPBE (3 atoms): 145 s on 8 vCPUs (AMD EPYC).", "rev-vdW-DF2 single point in VASP, after a rough start in RPBE, 7 runs (77 to 80 atoms): 263 to 1,123 s each on 16 vCPUs (AMD EPYC, Intel Xeon).", "RPBE single point in VASP, after a rough start in RPBE, 7 runs (77 to 80 atoms): 147 to 740 s each on 16 vCPUs (AMD EPYC, Intel Xeon).", "HSE06-D3(BJ) single point in VASP, after a rough start in RPBE, 8 runs (77 to 80 atoms): 790 to 3,947 s each on 32 vCPUs (AMD EPYC, Intel Xeon).", "rev-vdW-DF2 single point of a molecule in VASP, after a rough start in RPBE (3 atoms): 112 s on 8 vCPUs (AMD EPYC).", "RPBE single point of a molecule in VASP, after a rough start in RPBE (3 atoms): 76 s on 8 vCPUs (AMD EPYC).", "HSE06-D3(BJ) single point of a molecule in VASP, after a rough start in RPBE (3 atoms): 38 s on 8 vCPUs (AMD EPYC).", "rev-vdW-DF2 single point in VASP, after a rough start in RPBE (80 atoms): 412 s on 32 vCPUs (AMD EPYC).", "RPBE single point in VASP, after a rough start in RPBE (80 atoms): 307 s on 32 vCPUs (Intel Xeon).", "r²SCAN+rVV10 force constants by finite differences in VASP, 7 runs (77 to 80 atoms): 5,275 to 12,502 s each on 32 vCPUs (AMD EPYC).", "r²SCAN+rVV10 force constants by finite differences in VASP (3 atoms): 535 s on 8 vCPUs (AMD EPYC)."]}